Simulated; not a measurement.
{"formula": "DyPtIn", "space_group": "P-62m", "property": "optical response and colour of a metal", "method": {"name": "r²SCAN", "program": "our DFT code", "known_error": "In our tests on 21 metals, its reflectance near 633 nm missed the measured one by 4 percentage points in the median, but by 19 to 28 in copper, TiN and AuAl₂, and in an earlier test by 38 in VN."}, "notes": ["The spectrum is that of independent particles, without local fields or spin–orbit coupling. The free electrons' damping isn't calculated, but taken as 0.1 eV. The transitions between bands are smeared by 0.1 eV, and their lifetimes, which would smooth peaks and dips, are left out.", "A reflectance is a flat surface's at normal incidence, and the colour is that of its mirror reflection in daylight. They and ε are means over polarisations. The film is free-standing and has that mean ε, and the sunlight is AM1.5G. The sphere is far smaller than the wavelength, and a value for a range is a mean over photon energy. The dip is the lowest clear local minimum from 390 to 750 nm, and its place is only rough.", "The 4f electrons of Dy are held in the core, so every transition from or to them is missing.", "The lowest plasmon is taken as the first energy at which ε₁ rises through zero with an ε₂ under 2, or under 5 if that zero is sharp. The strongest peak of energy loss can lie far higher. Over 8 eV ε₁ often grazes zero, so the plasmon can be many eV wide, and another zero could have counted. Its energy hasn't been tested against measurement.", "The remaining notes are on the crystal's structure and ground state.", "Dy is calculated as trivalent, with its 4f electrons held in the core, so their moment and levels are left out. Its PAW file is pslibrary's, regenerated with an added f projector that was set by agreement with VASP.", "The ground state's values with spin–orbit coupling are our DFT code's without it, plus the changes that VASP finds in r²SCAN, since our DFT code can't add it with our PAW files that hold 4f electrons in the core."], "caution": "The crystal's structure or ground state is in some doubt; see the notes after the results.", "structure": {"cell": {"a": 7.626, "c": 3.84}, "sites": [["Dy", "3f", 0.4064, 0, 0], ["Pt", "1a", 0, 0, 0], ["Pt", "2d", "1/3", "2/3", 0.5], ["In", "3g", 0.7397, 0, 0.5]], "relaxed_in": "r²SCAN", "starting_structure": "a measured one from the Crystallography Open Database"}, "values": {"unscreened_plasma_energy_of_free_electrons_eV": 3.91, "least_unscreened_plasma_energy_over_polarisations_eV": 3.15, "polarisation_of_plasmon_and_onset": "along c", "lowest_plasmon_eV": 14.18, "interband_onset_eV": null, "reflectance_percent": {"450 nm": 50, "550 nm": 50, "633 nm": 49, "650 nm": 48}, "permittivity_at_633_nm": {"ε1": 4.4, "ε2": 18}, "dip_in_reflectance": {"wavelength_nm": 720, "reflectance_percent": 44}, "interband_ε2": {"0.5 eV": 36, "0.75 eV": 26, "1 eV": 23, "1.25 eV": 19, "1.5 eV": 19, "2 eV": 18, "3 eV": 11, "5 eV": 8.2}, "colour_CIELAB": {"L*": 76, "a*": -1, "b*": -1, "C*": 2}, "sunlight_absorbed_by_an_opaque_piece_percent": 46, "daylight_through_a_10_nm_film_percent": 25, "width_of_hyperbolic_range_eV": 0.0, "absorption_of_a_small_sphere_in_water_um2_per_um3": {"400 to 700 nm": 15, "700 to 1350 nm": 7.4}, "mean_interband_ε2_from_800_to_2500_nm": 23}, "ground_state": {"method": "r²SCAN", "program": "our DFT code", "energy_above_hull_meV_per_atom": 0, "magnetic_order_without_4f_moments": "none"}, "notes_on_the_results": {"notes": ["The free electrons' plasma energy is 3.91 eV (3.2 across c and 5.1 along c). The plasmon is given for light polarised along c, where the crystal conducts best. That polarisation's ε₁ first rises through zero at 1.53 eV, but with an ε₂ of 9.8 that is too damped to count as a plasmon. The lowest zero that is sharp, or has little loss, is the plasmon at 14.18 eV.", "For light polarised along c, the ε₂ of the transitions between bands is already over 1 at 0.3 eV, the lowest energy that is looked at, so no onset is given. A clear window, in which it stays under 1 just above the plasmon, is looked for only where the plasmon lies under 5 eV.", "At 633 nm, depending on the polarisation, it reflects 50% across c and 46% along c, a contrast of 4 points.", "Between 0.5 and 5 eV, a small sphere of it in water absorbs with its most prominent peak at 1.60 eV, where its cross-section for each volume is 10 μm² per μm³ and ε is 1.7 + 9.4i for the polarisation that absorbs most. By 5 eV that cross-section has risen further, to 64. The sphere's plasmon needs ε₁ near −3.5 and a small ε₂.", "From 1.14 eV to 1.47 eV, ε₁ is negative for one polarisation and positive for another, and that is the widest of several such stretches. But to count as hyperbolic it has to be larger in size than ε₂ in both, and no such range is 0.05 eV wide. Within that stretch it comes nearest at 1.28 eV, where ε is 6.4 + 24i across c and −7.3 + 12i along c.", "The remaining notes are on the crystal's structure and ground state.", "Learned potentials relaxed some other structures of this formula and put them higher, and DFT didn't calculate them, so one may still be lower."]}, "run_times": {"this_property": ["Our DFT code, r²SCAN single point with independent-particle optics (9 atoms, 396 k-points, 86 empty bands): 47 min on 4 vCPUs (AMD EPYC)."]}}